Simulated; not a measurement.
{"formula": "LaSiP3", "space_group": "P2_1/c", "property": "elastic stiffness", "method": {"name": "r²SCAN, from the stresses under strains of about 1% with the atoms relaxed, at 0 K", "program": "dft", "known_error": "In our tests of r²SCAN on semiconductors and insulators without moments, the bulk modulus was typically 6% from the measured one (167 crystals), and the shear modulus 4%, mostly too high (57)."}, "notes": ["The constants are the independent ones, in Voigt's notation, with x along a and y in the plane of a and b.", "The first three moduli are a polycrystal's, as Hill's means of Reuss's and Voigt's bounds, and they give the sound speeds and the Debye temperature. The hydrostatic bulk modulus is a single crystal's, in the limit of zero pressure. The minimum conductivity is Cahill's estimate of what vibrations alone would carry in the same solid fully disordered, at high temperature, and isn't the crystal's.", "An elastically stable crystal can still have unstable vibrations."], "structure": {"cell": {"a": 4.359, "b": 12.88, "c": 7.904, "beta": 93.62}, "sites": [["La", "4e", 0.1724, 0.1876, 0.0402], ["Si", "4e", 0.4724, 0.5542, 0.82], ["P", "4e", 0.1601, 0.058, 0.4555], ["P", "4e", 0.3213, 0.7099, 0.7429], ["P", "4e", 0.3321, 0.526, 0.3986]], "relaxed_in": "r²SCAN", "starting_structure": "a calculated one from the Open Quantum Materials Database"}, "values": {"bulk_modulus_GPa": 62.8, "shear_modulus_GPa": 37.1, "young_modulus_GPa": 92.9, "poisson_ratio": 0.25, "elastically_stable": true, "elastic_constants_GPa": {"C11": 118, "C12": 39.2, "C13": 47.2, "C22": 104, "C23": 37.6, "C33": 97.7, "C44": 32.1, "C55": 50.9, "C66": 40.9, "C15": -2.2, "C25": 1.0, "C35": -3.5, "C46": 0.5}, "density_g_per_cm3": 3.9, "hydrostatic_bulk_modulus_GPa": 62.4, "bulk_modulus_bounds_GPa": [62.4, 63.1], "shear_modulus_bounds_GPa": [36.3, 37.8], "universal_anisotropy_index": 0.22, "bulk_over_shear_modulus": 1.69, "young_moduli_along_x_y_z_GPa": [90.1, 85.2, 73.4], "linear_compressibilities_along_x_y_z_per_TPa": [4.15, 5.86, 5.99], "longitudinal_sound_speed_km_per_s": 5.37, "transverse_sound_speed_km_per_s": 3.08, "mean_sound_speed_km_per_s": 3.43, "debye_temperature_K": 363, "minimum_lattice_thermal_conductivity_W_per_m_K": 0.81}, "ground_state": {"method": "r²SCAN", "program": "dft", "energy_above_hull_meV_per_atom": 5, "magnetic_order": "none"}, "notes_on_the_results": {"notes": ["The remaining notes are on the crystal's structure and ground state.", "The crystal lies 5 meV per atom above another structure of this formula, one from the Materials Project in space group Pna2_1.", "At its size, the gap in r²SCAN is typically 20 to 40% too narrow, by our tests, and can be under half the real one."]}, "run_times": {"this_property": ["r²SCAN relaxation in a fixed cell for the elastic constants, 9 runs (20 atoms, 120 k-points): from 24 s (3 steps) to 58 s (5 steps) on 16 vCPUs (AMD EPYC), summing to 6.4 min."]}}